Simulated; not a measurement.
{"formula": "Pd7Au3Zn2", "space_group": "Fmmm", "property": "relaxed structure and formation energy", "method": {"name": "r²SCAN", "program": "dft", "known_error": "On alloys and other crystals with few anions or none in our tests, it missed measured formation enthalpies by 0.05 eV per atom and volumes by 1.5% on average. Its competing phases and elements may have used any of our builds. Put on one zero, their energies agreed within 0.13 meV per atom in nine of ten, but about one magnetic run in fifty ended in another state."}, "notes": ["A learned potential took the relaxation's first steps, and DFT finished it. No distortion of lower symmetry was looked for, except any that an order of spins or orbitals brings, so the crystal may be unstable against one.", "The values with spin–orbit coupling rest on a further run, with no atom moved. All the others leave it out.", "The hull is built from a list of measured and predicted phases of these elements, in the same method. Most of those were relaxed by a learned potential and then loosely by DFT, which in a few left the potential's cell as it was.", "In our tests the cohesive energies of 22 transition metals missed by 0.4 eV per atom on average, and a compound carries its elements' errors in proportion.", "The states at the Fermi level are averaged over about 0.1 eV.", "A label such as Pd1 counts that element's sites, in the structure's order.", "The formation energy is relative to fcc Pd (ferromagnetic in r²SCAN, unlike the real metal; the moments lower that metal by about 10 meV per Pd atom), fcc Au and hcp Zn.", "Our list of phases has no other structure of this formula, so none was compared."], "structure": {"cell": {"a": 5.673, "b": 7.594, "c": 17.059}, "sites": [["Pd", "4a", 0, 0, 0], ["Pd", "8f", 0.25, 0.25, 0.25], ["Pd", "16j", 0.25, 0.25, 0.0856], ["Au", "4b", 0, 0, 0.5], ["Au", "8i", 0, 0, 0.1673], ["Zn", "8i", 0, 0, 0.3333]], "relaxed_in": "r²SCAN", "before_relaxation": {"source": "a calculated one from the Alexandria database", "space_group": "Fmmm", "cell": {"a": 5.757, "b": 7.597, "c": 17.345}, "sites": [["Pd", "4a", 0, 0, 0], ["Pd", "8f", 0.25, 0.25, 0.25], ["Pd", "16j", 0.25, 0.25, 0.0854], ["Au", "4b", 0, 0, 0.5], ["Au", "8i", 0, 0, 0.1669], ["Zn", "8i", 0, 0, 0.3331]]}}, "values": {"formation_energy_eV_per_atom": -0.258, "energy_above_hull_meV_per_atom": 37, "cohesive_energy_eV_per_atom": 3.75, "band_gap_eV": 0.0, "states_at_fermi_level_per_eV_per_atom": 0.56, "unenhanced_sommerfeld_coefficient_mJ_per_K2_per_mol_of_atoms": 1.32, "density_g_per_cm3": 13.25, "volume_Å3_per_atom": 15.31, "magnetic_order": "none", "formation_energy_with_spin_orbit_eV_per_atom": -0.263, "band_gap_with_spin_orbit_eV": 0.0, "states_at_fermi_level_with_spin_orbit_per_eV_per_atom": 0.56, "dimensions_of_bonding": 3, "is_polar": false, "nearest_neighbours_Å": {"Pd–Zn": 2.74, "Pd–Au": 2.75, "Pd–Pd": 2.78}, "neighbours": {"Pd1": "8 Pd at 2.78 Å and 4 Au (2 at 2.84 and 2 at 2.85 Å) [cuboctahedron]", "Pd2": "4 Au at 2.76 Å, 4 Zn at 2.76 Å and 4 Pd (2 at 2.81 and 2 at 2.84 Å) [cuboctahedron]", "Pd3": "2 Zn at 2.74 Å, 4 Au (2 at 2.75 and 2 at 2.78 Å) and 6 Pd at 2.78 to 2.92 Å [cuboctahedron]", "Au1": "10 Pd (8 at 2.78 and 2 at 2.84 Å) and 2 Zn at 2.84 Å [cuboctahedron]", "Au2": "9 Pd (4 at 2.75, 4 at 2.76 and 1 at 2.85 Å) and 3 Zn (1 at 2.83 and 2 at 2.84 Å) [cuboctahedron]", "Zn": "8 Pd (4 at 2.74 and 4 at 2.76 Å) and 4 Au (1 at 2.83 and 3 at 2.84 Å) [cuboctahedron]"}, "lowest_mixture_of_other_formulas": [{"formula": "PdAu", "space_group": "I4_1/amd", "share_of_atoms": 0.5, "formation_energy_eV_per_atom": -0.111, "structure_is_from": "our own calculations"}, {"formula": "Pd2Zn", "space_group": "Pnma", "share_of_atoms": 0.5, "formation_energy_eV_per_atom": -0.48, "structure_is_from": "the Materials Project"}], "energy_above_that_mixture_meV_per_atom": 37}, "notes_on_the_results": {"notes": ["No lower state came from starting with parallel spins."]}, "run_times": {"relaxation_and_ground_state": ["The learned potential PET-MAD, first guess at the structure, which DFT may not use (12 atoms): 13 s on 4 vCPUs (AMD EPYC).", "r²SCAN single point, 4 runs (12 atoms): from 17 s (189 k-points, light settings) to 40 s (189 k-points, spin-polarised, light settings) on 4 vCPUs (Intel Xeon), summing to 1.8 min.", "r²SCAN single point (12 atoms, 495 k-points): 22 s on 16 vCPUs (Intel Xeon).", "r²SCAN relaxation, 2 runs (12 atoms): 19 s (189 k-points, 6 steps) and 19 s (495 k-points, 4 steps) on 16 vCPUs (Intel Xeon).", "r²SCAN single point with band energies (12 atoms, 252 k-points, bands at 202 k-points): 25 s on 16 vCPUs (Intel Xeon).", "r²SCAN single point with density of states (12 atoms, 96 k-points, 768-point k-mesh for the density of states): 8 s on 16 vCPUs (AMD EPYC).", "r²SCAN+SOC single point with density of states (12 atoms, 96 k-points, 768-point k-mesh for the density of states): 94 s on 16 vCPUs (Intel Xeon).", "Together these used 58 vCPU-minutes."]}}